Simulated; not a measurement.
{"formula": "CuPd2O4", "space_group": "Fd-3m", "property": "relaxed structure and formation energy", "method": {"name": "r²SCAN+U (U = 3 eV on Cu)", "program": "dft", "known_error": "On oxides, oxysalts and halides of mono- and divalent Cu in our tests, each left out of the fit of its elements' energies, it missed measured formation enthalpies by 0.02 eV per atom on average. Its competing phases and elements may have used any of our builds. Put on one zero, their energies agreed within 0.13 meV per atom in nine of ten, but about one magnetic run in fifty ended in another state."}, "notes": ["A learned potential took the relaxation's first steps, and DFT finished it. No distortion of lower symmetry was looked for, except any that an order of spins or orbitals brings, so the crystal may be unstable against one.", "The hull is built from a list of measured and predicted phases of these elements, in the same method. Most of those were relaxed by a learned potential and then loosely by DFT, which in a few left the potential's cell as it was.", "The energies of the metals with a U, and of O₂, F₂ and Cl₂, each have a shift that is fitted to measured formation enthalpies.", "The states at the Fermi level are averaged over about 0.1 eV.", "The formation energy is relative to Cu's fitted energy, fcc Pd (ferromagnetic in r²SCAN, unlike the real metal; the moments lower that metal by about 10 meV per Pd atom) and O₂'s fitted energy.", "Our list of phases has no other structure of this formula, so none was compared."], "caution": "Some of these results are doubtful; see the notes after them.", "structure": {"origin_choice": 2, "cell": {"a": 8.641}, "sites": [["Cu", "8a", 0.125, 0.125, 0.125], ["Pd", "16d", 0.5, 0.5, 0.5], ["O", "32e", 0.2613, 0.2613, 0.2613]], "relaxed_in": "r²SCAN+U (U = 3 eV on Cu)", "before_relaxation": {"source": "a calculated one from the Open Quantum Materials Database", "space_group": "Fd-3m", "origin_choice": 2, "cell": {"a": 8.63}, "sites": [["Cu", "8a", 0.125, 0.125, 0.125], ["Pd", "16d", 0.5, 0.5, 0.5], ["O", "32e", 0.2586, 0.2586, 0.2586]]}}, "values": {"formation_energy_eV_per_atom": -0.561, "energy_above_hull_meV_per_atom": 132, "band_gap_eV": 0.0, "states_at_fermi_level_per_eV_per_atom": 0.47, "unenhanced_sommerfeld_coefficient_mJ_per_K2_per_mol_of_atoms": 1.11, "density_g_per_cm3": 7.01, "volume_Å3_per_atom": 11.52, "magnetic_order": "none", "dimensions_of_bonding": 3, "is_polar": false, "nearest_neighbours_Å": {"Cu–O": 2.04, "Pd–O": 2.07}, "neighbours": {"Cu": "4 O at 2.04 Å [CuO₄ tetrahedron]", "Pd": "6 O at 2.07 Å [PdO₆ octahedron, angles 84 to 96°]", "O": "1 Cu at 2.04 Å and 3 Pd at 2.07 Å"}, "shortest_distances_of_other_pairs_Å": {"Pd–Pd": 3.06, "Cu–Pd": 3.58, "Cu–Cu": 3.74}, "lowest_mixture_of_other_formulas": [{"formula": "CuPd3O6", "space_group": "Cmmm", "share_of_atoms": 0.714, "formation_energy_eV_per_atom": -0.661, "structure_is_from": "OQMD"}, {"formula": "CuPdO2", "space_group": "Pmna", "share_of_atoms": 0.286, "formation_energy_eV_per_atom": -0.774, "structure_is_from": "the Materials Project"}], "energy_above_that_mixture_meV_per_atom": 132}, "notes_on_the_results": {"notes": ["Through its 4 O, Cu shares corners with 12 Pd. Through its 6 O, Pd shares edges with 6 Pd, and corners with 6 Cu.", "The relaxed crystal is itself among the listed phases, one built by analogy.", "No lower state came from starting with parallel or opposed spins.", "Occupations of the d shells' natural orbitals, out of 1 for each spin, with U = 3 eV on Cu: Cu, 0.98 × 2, 0.96 × 3 in both spins.", "The crystal comes out as a metal with its U, which suits insulators: a U favours moments, and an order of charges or orbitals that would open a gap can be missed."]}, "run_times": {"relaxation_and_ground_state": ["The learned potential PET-MAD, first guess at the structure, which DFT may not use (14 atoms): 11 s on 4 vCPUs (AMD EPYC).", "r²SCAN+U single point, 11 runs (14 atoms): from 9 s (4×4×4 k-mesh, spin-polarised) to 35 s (6×6×6 k-mesh, spin-polarised, light settings) on 4 vCPUs, summing to 3.2 min.", "r²SCAN+U single point, 3 runs (28 atoms, 108 k-points, spin-polarised, light settings): 25 to 29 s each on 16 vCPUs (AMD EPYC), summing to 79 s.", "r²SCAN+U relaxation, 2 runs (14 atoms, 6×6×6 k-mesh, spin-polarised): 18 s (5 steps) and 18 s (6 steps) on 16 vCPUs.", "r²SCAN+U single point with band energies (14 atoms, 8×8×8 k-mesh, bands at 68 k-points): 17 s on 4 vCPUs (AMD EPYC).", "Together these used 45 vCPU-minutes."]}}